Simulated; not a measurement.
{"formula": "Tm", "space_group": "P6_3/mmc", "property": "relaxed structure and ground state", "method": {"name": "BLYP", "program": "our DFT code", "in_general": "The crystal is relaxed with density functional theory in our DFT code, a plane-wave PAW code, using BLYP, a GGA functional, with spin. DFT starts from a learned potential's guess (PET-MAD or PET-OMat) where that lies near the starting structure, and from the starting structure too where the guess goes far. A few collinear magnetic orders are tried wherever a moment survives, and the relaxation keeps the starting symmetry unless such an order lowers it. All this is at 0 K, for perfectly ordered crystals, without zero-point energy, spin–orbit coupling, a Hubbard U or long-range dispersion forces.", "caveats": ["Holding 4f in the core can leave false steps in formation energy against La and Lu, which keep it in the valence. We haven't measured them in BLYP. A frozen 4f shell overstates the lanthanides' contraction. In our r²SCAN tests against measured cells, insulators' volumes were typically 2% too large with Pr or Nd and 1 to 2% too small with Dy to Tm, against 0.5% too large with Y, La or Lu.", "Our PAW files hold the 4f electrons of Tm in the core, as those of a trivalent ion, so its 4f moments and levels are left out unless a method treats that shell by name."]}, "notes": ["Tm is calculated as trivalent, with its 4f electrons held in the core, so their moment and levels are left out. Its PAW file is pslibrary's, regenerated by Quantum ESPRESSO 7.5's atomic code with an added f projector that was set by agreement with VASP.", "Holding 4f in the core can leave false steps in formation energy against La and Lu, which keep it in the valence. We haven't measured them in BLYP. A frozen 4f shell overstates the lanthanides' contraction. In our r²SCAN tests against measured cells, insulators' volumes were typically 2% too large with Pr or Nd and 1 to 2% too small with Dy to Tm, against 0.5% too large with Y, La or Lu."], "values": {"volume_Å3_per_atom": 31.13, "density_g_per_cm3": 9.01, "formation_energy_eV_per_atom": 0.0, "band_gap_eV": 0.0, "magnetic_order_without_4f_moments": "none"}, "structure": {"cell": {"a": 3.595, "c": 5.562}, "sites": [["Tm", "2c", "1/3", "2/3", 0.25]], "relaxed_in": "BLYP", "starting_structure": "a measured one from the Crystallography Open Database", "before_relaxation": {"space_group": "P6_3/mmc", "cell": {"a": 3.543, "c": 5.571}, "sites": [["Tm", "2c", "1/3", "2/3", 0.25]]}}, "measured": ["Measured at an unlisted temperature: a = 3.543 Å and c = 5.571 Å (Harris and Raynor, Journal of the Less-Common Metals 17, 336, 1969; COD 1540058). The relaxed volume is 2.8% larger."], "notes_on_the_results": {"notes": ["Relaxed Tm: space group P6_3/mmc, 2 atoms in the primitive cell, 31.13 Å³ per atom, 9.01 g/cm³", "Neighbours: Tm has 12 Tm (6 at 3.47 and 6 at 3.60 Å) [anticuboctahedron].", "Formation energy: 0.000 eV per atom, from hcp Tm (space group P6_3/mmc).", "Magnetism: no moments. No lower state came from starting with parallel or opposed spins. Tm's 4f moment is left out, since its 4f electrons are held in the core.", "Band gap (BLYP): none, so it is a metal. The density of states at the Fermi level, averaged over about 0.1 eV, is 1.76 per eV per atom."]}, "run_times": {"this_calculation": ["Our DFT code, BLYP single point, 6 runs: from 1 s (2 atoms, 1,152 k-points, light settings) to 17 s (4 atoms, 576 k-points, spin-polarised, light settings) on 4 vCPUs (AMD EPYC), summing to 48 s.", "Our DFT code, BLYP relaxation, 2 runs (2 atoms): 9 s (1,764 k-points, 6 steps) and 15 s (4,332 k-points, 5 steps) on 4 vCPUs (AMD EPYC).", "Our DFT code, BLYP single point with band energies (2 atoms, 847 k-points, bands at 259 k-points): 3 s on 4 vCPUs (AMD EPYC).", "Together these used 5.0 vCPU-minutes."]}}